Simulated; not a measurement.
{"formula": "Ca3Tl5", "space_group": "Cmcm", "property": "optical response and colour of a metal", "method": {"name": "r²SCAN", "program": "dft", "known_error": "In our tests on 21 metals, its reflectance near 633 nm missed the measured one by 4 percentage points in the median, but by 19 to 28 in copper, TiN and AuAl₂, and in an earlier test by 38 in VN."}, "notes": ["The spectrum is that of independent particles, without local fields or spin–orbit coupling. The free electrons' damping isn't calculated, but taken as 0.1 eV. The transitions between bands are smeared by 0.1 eV, and their lifetimes, which would smooth peaks and dips, are left out.", "A reflectance is a flat surface's at normal incidence, and the colour is that of its mirror reflection in daylight. They and ε are means over polarisations. The film is free-standing and has that mean ε, and the sunlight is AM1.5G. The sphere is far smaller than the wavelength, and a value for a range is a mean over photon energy.", "The lowest plasmon is taken as the first energy at which ε₁ rises through zero with an ε₂ under 2, or under 5 if that zero is sharp. The strongest peak of energy loss can lie far higher. Over 8 eV ε₁ often grazes zero, so the plasmon can be many eV wide, and another zero could have counted. Its energy hasn't been tested against measurement."], "structure": {"cell": {"a": 10.277, "b": 8.344, "c": 10.657}, "sites": [["Ca", "4c", 0, 0.0805, 0.25], ["Ca", "8e", 0.2854, 0, 0], ["Tl", "4c", 0, 0.4739, 0.25], ["Tl", "8f", 0, 0.2046, 0.5342], ["Tl", "8g", 0.2142, 0.7612, 0.25]], "relaxed_in": "r²SCAN", "starting_structure": "a calculated one from the Materials Project"}, "values": {"unscreened_plasma_energy_of_free_electrons_eV": 3.34, "polarisation_of_plasmon_and_onset": "none, as they are those of the mean ε", "lowest_plasmon_eV": 10.33, "interband_onset_eV": null, "reflectance_percent": {"450 nm": 67, "550 nm": 73, "633 nm": 74, "650 nm": 75}, "permittivity_at_633_nm": {"ε1": -16, "ε2": 15}, "interband_ε2": {"0.5 eV": 116, "0.75 eV": 95, "1 eV": 69, "1.25 eV": 43, "1.5 eV": 26, "2 eV": 14, "3 eV": 6.4, "5 eV": 4.4}, "plasmonic_quality_−ε1/ε2_at_633_nm": 1.1, "colour_CIELAB": {"L*": 88, "a*": 0, "b*": 5, "C*": 5}, "sunlight_absorbed_by_an_opaque_piece_percent": 26, "daylight_through_a_10_nm_film_percent": 30, "width_of_hyperbolic_range_eV": 0.0, "absorption_of_a_small_sphere_in_water_um2_per_um3": {"400 to 700 nm": 21, "700 to 1350 nm": 2.9}, "mean_interband_ε2_from_800_to_2500_nm": 67}, "ground_state": {"method": "r²SCAN", "program": "dft", "energy_above_hull_meV_per_atom": 1, "magnetic_order": "none"}, "notes_on_the_results": {"notes": ["The free electrons' plasma energy is 3.34 eV (3.3 along a, 3.3 along b and 3.4 along c). With the transitions between bands, the lowest plasmon lies at 10.33 eV, where the mean ε₁ rises through zero and ε₂, with the free electrons' part, is 0.48.", "The mean ε₂ of the transitions between bands is already over 1 at 0.3 eV, the lowest energy that is looked at, so no onset is given. A clear window, in which it stays under 1 just above the plasmon, is looked for only where the plasmon lies under 5 eV.", "At 633 nm, depending on the polarisation, it reflects 77% along a, 75% along b and 72% along c, a contrast of 5 points.", "The absorption of a small sphere of it in water has no strong, clear peak between 0.5 and 5 eV, but rises to 115 μm² per μm³ by 5 eV. The sphere's plasmon needs ε₁ near −3.5 and a small ε₂."]}, "run_times": {"this_property": ["r²SCAN single point with independent-particle optics (16 atoms, 144 k-points, 154 empty bands): 49 min on 16 vCPUs (AMD EPYC)."]}}